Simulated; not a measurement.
{"fragment": "SiHCl2", "formula": "SiHCl2", "covered_by": "(EtCp)*, 5 in the cell, or 3.4 a nm²", "abbreviations": {"EtCp": "ethylcyclopentadienyl, C7H9"}, "face": "CoSi₂(111)", "about": "Part of a network of reactions for the thermal atomic layer deposition of CoSi2 on itself. The slab was cut from the crystal at rev-vdW-DF2's lattice (a = 5.349 Å), and is 10.7 Å thick, with its lowest 50% of atoms held and Si outermost. In rev-vdW-DF2 it had the lowest surface energy of 18 endings of 9 low-index faces that aren't polar, each in its smallest cell, at chemical potentials midway between those of the film's equilibria with its two neighbouring solids. In rev-vdW-DF2's tests of this slab with Cl, CO and an adatom, a finer k-mesh than the energies' moved an energy of adsorption by up to 0.02 eV (1.6%), a wider cell (where the site was the same) by 0.01 eV (1.2%), and more held layers by 0.09 eV (7.5%), where the percentages are of those energies' mean size.", "method": "Plane-wave PAW DFT in our DFT code. rev-vdW-DF2 made the structures and vibrations, from starts that learned potentials proposed, and r²SCAN+rVV10, optB88-vdW and RPBE are single points on those structures. optB88-vdW is close kin to rev-vdW-DF2, so their agreement shows little. RPBE has no dispersion, so it binds large fragments too weakly, to the slab and to each other. A star marks what is adsorbed. Energies are electronic, with no zero-point energy unless they say so. PET-MAD ran with D3 dispersion. The slab is Co48Si96, with its lowest 72 atoms held, in a cell of 1.49 nm² by 30 Å, with a dipole correction. Its k-mesh is 2×2 shifted for structures and 3×3 shifted for energies, which are extrapolated from a Gaussian smearing of 0.2 eV. Each energy had a search for lower electronic states. rev-vdW-DF2's also tested for a magnet, and the other methods have spin only where it found one. In a bond or a structure the slab's atoms are marked (s) and the layer's (l), and z is from the slab's highest atom under the layer alone. Atoms count as bonded within 1.22 times the sum of their covalent radii plus 0.1 Å, and hollows of different stacking aren't told apart. Wavenumbers are with the slab held still, so by the reduced mass the stretch of a bond to one of its atoms is too low, by up to about half where that atom is much the lighter. The layer is held still too, so the stretch of a heavy atom's bond to one of its light atoms can be several times too low. The layer's copies are spectators, and whatever the equation names is added to them. Every structure has that same count, which stay whole on the slab but are arranged anew, and its energy is taken against the layer alone, as its own search arranged it, which needn't be the lowest way. What is added can squeeze the spectators into the rest of a small cell, which can cost more than on a wide face at this coverage. Only a metal atom that is added, bare or in a complex, may bond to spectators, and not if one of its ligands is their like. Any other bond to one counts as another species, and so as another step. Whether such a layer would form, or last at a process's temperature, isn't tested here.", "the_layer_alone_in_rev-vdW-DF2": {"copies_by_their_bonds": {"C to 1 Co and 1 Si (×2); C to 1 Si": 1, "C to 1 Co and 1 Si; C to 1 Si (×2)": 1, "C to 1 Co; C to 1 Co and 1 Si; C to 1 Si": 1, "C to 1 Co; C to 1 Si (×2)": 1, "C to 1 Si": 1}}, "known_errors": ["Against 9 binding energies of H, O and small molecules on Ru, Rh and Ir, derived from measurements, the mean absolute error was 0.33 eV (29% of the mean size) in rev-vdW-DF2, 0.49 (43%) in r²SCAN+rVV10, 0.33 (29%) in optB88-vdW and 0.29 (25%) in RPBE. In rev-vdW-DF2, all of them were too strong. RPBE's error is mostly that of NH₃ and two alkanes, which it binds too weakly or not at all. In rev-vdW-DF2, 7 differences between them of over 0.2 eV (0.61 on average) were 25% off, and 100% had the right sign. So rev-vdW-DF2 missed our pass mark (0.2 eV and 25%, with differences under 50% off and 85% right in sign). Trends between faces are barely tested. No measured case had a halogen, a precursor or a large ligand, or was on Mo or a compound.", "That check is of clean faces. Among spectators only two values were checked, water's binding among O on Ru and CO's barrier to burning among O on Rh (with 0.44 of a layer, against the measured 0.5), and the mean absolute error was 0.18 eV (20% of the mean size) in rev-vdW-DF2, 0.33 (37%) in r²SCAN+rVV10, 0.18 (21%) in optB88-vdW and 0.27 (30%) in RPBE. These are too few for a pass.", "A lower arrangement may exist. A fragment that is no step's reactant has seldom had such a start.", "Of 161 random states and tops on covered faces, a search twice as long from another seed found one lower by over 0.1 eV for 29 (18%), by 1.12 eV at most, and only a higher one for 25. It found one for 1 of the 2 that had none.", "In 14 random cases with no spin in the narrower cells, VASP's r²SCAN+rVV10 gave the saddles' heights over their two ends within 0.008 eV of this program's on average (1.0% of their mean size), and 0.04 eV at worst."], "search": "The learned potential PET-MAD relaxed 68 starts, and then 64 changes to the lowest. Some were set aside, as it bonded to a spectator (10 starts); a spectator rose out of contact with the slab (10 starts); two spectators came within bonding distance (4 starts); a spectator broke up (1 start); it broke up (1 start). Another learned potential relaxed the lowest again. DFT relaxed 4 of the proposed structures.", "reaction": "2 HCl(g) + SiH4(g) → SiHCl2* + 2.5 H2(g)", "its_energy_eV": {"covered": {"rev-vdW-DF2": -2.28, "r²SCAN+rVV10": -2.47, "optB88-vdW": -2.47, "RPBE": -0.96, "range": "1.51 eV, 74% of their mean size (0.19 eV without RPBE)", "signs": "agree"}, "clean": {"rev-vdW-DF2": -2.63, "r²SCAN+rVV10": -2.8, "optB88-vdW": -2.65, "RPBE": -1.74}}, "rise_from_the_clean_face_eV": {"rev-vdW-DF2": 0.36, "r²SCAN+rVV10": 0.34, "optB88-vdW": 0.18, "RPBE": 0.78, "range": "0.60 eV, 145% of their mean size (0.18 eV without RPBE)", "signs": "agree"}, "in_rev-vdW-DF2": {"bonded": "Si to 1 Co and 2 Si", "bonded_on_the_clean_face": "Si to 1 Co and 2 Si", "bonds_to_the_slab_Å": {"Si2–Co(s)": [2.27], "Si2–Si(s)": [2.7, 2.75]}, "own_bonds_Å": {"Cl1–Si2": 2.13, "Si2–H3": 1.49, "Si2–Cl4": 2.17}, "bader_charge_e": -0.27, "bader_charges_e": {"Cl1": -0.74, "Si2": 1.83, "H3": -0.63, "Cl4": -0.73}, "work_function_eV": {"the_layer_alone": 3.71, "with_it": 4.17}, "wavenumbers_cm-1": "66 95 99 124 132 211 282 398 447 676 791 2195", "to_the_nearest_spectators_Å": ["H3–C(l) 2.46", "Cl4–H(l) 2.47", "Cl1–H(l) 2.61"], "structure_Å": "Cl1 0.00 0.00 3.02; Si2 0.74 1.37 1.56; H3 2.21 1.25 1.74; Cl4 0.41 3.17 2.75; Co(s) 0.05 1.31 -0.60; Si(s) 1.17 3.28 -0.31; Si(s) 1.14 -0.68 -0.22; C(l) 4.23 0.26 2.75; H(l) -1.84 3.02 1.74; H(l) -1.00 -2.35 3.54"}, "notes": ["Some of the clean face's values are from a cell of another width."], "run_times": ["a search for a fragment's layers with the learned potential PET-MAD (272 atoms): 11,290 s on 16 vCPUs (AMD EPYC).", "anneals by molecular dynamics, and relaxations with a learned potential, and not DFT (224 atoms): 123 s on one shared H100.", "relaxations with a learned potential, and not DFT, 2 runs (224 to 228 atoms): 2 to 3 s each on one shared H100.", "rev-vdW-DF2 relaxation of a slab in our DFT code, 8 runs (224 to 228 atoms): 333 to 1,534 s each on 16 vCPUs (AMD EPYC, Intel Xeon).", "rev-vdW-DF2 single point on a slab in our DFT code, with a search for lower electronic states, 3 runs (224 to 228 atoms): 294 to 541 s each on 32 vCPUs (AMD EPYC, Intel Xeon).", "a search for a fragment's poses with the learned potential PET-MAD (148 atoms): 962 s on 16 vCPUs (AMD EPYC).", "a search for a fragment's poses among spectators with the learned potential PET-MAD (228 atoms): 2,277 s on 16 vCPUs (AMD EPYC).", "r²SCAN+rVV10 single point on a slab in our DFT code, with a search for lower electronic states, 2 runs (224 to 228 atoms): 232 to 534 s each on 32 vCPUs (AMD EPYC, Intel Xeon).", "optB88-vdW single point on a slab in our DFT code, with a search for lower electronic states, 2 runs (224 to 228 atoms): 71 to 104 s each on 32 vCPUs (AMD EPYC, Intel Xeon).", "RPBE single point on a slab in our DFT code, with a search for lower electronic states, 2 runs (224 to 228 atoms): 40 to 66 s each on 32 vCPUs (AMD EPYC, Intel Xeon).", "rev-vdW-DF2 single point on a slab in our DFT code, with a search for lower electronic states (224 atoms): 77 s on 16 vCPUs (Intel Xeon).", "rev-vdW-DF2 force constants of an adsorbate by finite differences in our DFT code (228 atoms): 1,175 s on 16 vCPUs (AMD EPYC)."]}